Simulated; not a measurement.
{"formula": "Na2LiPdF6", "space_group": "P2_1/c", "property": "band gap", "method": {"name": "HSE06, without phonons or spin–orbit coupling", "program": "dft", "known_error": "In our one test on a magnet of a 4d or 5d metal HSE06's gap was about 2 eV wider than the measured one, and in 44 magnetic insulators of 3d metals it missed by 0.7 eV on average."}, "notes": ["Excitations within a partly filled d shell can absorb light far below this gap.", "The remaining notes are on the crystal's structure and ground state.", "r²SCAN can choose the wrong magnetic order, or give one to a crystal that really has none."], "caution": "The crystal's structure or ground state is in some doubt; see the notes after the results.", "values": {"band_gap_eV": 2.8, "gap_type": "direct", "valence_top_at": "Γ", "conduction_bottom_at": "Γ", "least_direct_gap_eV": 2.8, "sizes_of_the_largest_moments_within_atomic_spheres_μB": {"Pd": 0.62, "F": 0.11}}, "structure": {"cell": {"a": 5.436, "b": 5.555, "c": 9.186, "beta": 123.54}, "sites": [["Na", "4e", 0.2145, 0.0612, 0.7388], ["Li", "2a", 0, 0, 0], ["Pd", "2d", 0.5, 0, 0.5], ["F", "4e", 0.1243, 0.2159, 0.4419], ["F", "4e", 0.253, 0.7103, 0.4395], ["F", "4e", 0.3696, 0.0446, 0.2554]], "relaxed_in": "r²SCAN", "starting_structure": "a calculated one from the Alexandria database"}, "ground_state": {"method": "r²SCAN", "program": "dft", "energy_above_hull_meV_per_atom": 18, "band_gap_eV": 1.04, "magnetic_order": "ferromagnetic", "kind_of_order_is_decided_in_this_method": false}, "notes_on_the_results": {"notes": ["Both edges belong to the majority spin.", "The remaining notes are on the crystal's structure and ground state.", "The magnetic order is undecided, since the lowest states are too close to rank with confidence.", "The gap depends on the order: in r²SCAN and on the same k-points, another state, with opposed spins and no net moment, has a gap that is 0.10 eV wider."]}, "run_times": {"this_property": ["HSE06 single point with band energies (20 atoms, 36 k-points, bands at 7 k-points, spin-polarised): 72 s on 16 vCPUs (Intel Xeon)."]}}